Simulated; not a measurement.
{"formula": "BaRhAs2", "space_group": "Fmm2", "property": "optical response and colour of a metal", "method": {"name": "r²SCAN", "program": "dft", "known_error": "In our tests on 21 metals, its reflectance near 633 nm missed the measured one by 4 percentage points in the median, but by 19 to 28 in copper, TiN and AuAl₂, and in an earlier test by 38 in VN."}, "notes": ["The spectrum is that of independent particles, without local fields or spin–orbit coupling. The free electrons' damping isn't calculated, but taken as 0.1 eV. The transitions between bands are smeared by 0.1 eV, and their lifetimes, which would smooth peaks and dips, are left out.", "A reflectance is a flat surface's at normal incidence, and the colour is that of its mirror reflection in daylight. They and ε are means over polarisations. The film is free-standing and has that mean ε, and the sunlight is AM1.5G. The sphere is far smaller than the wavelength, and a value for a range is a mean over photon energy. The dip is the lowest clear local minimum from 390 to 750 nm, and its place is only rough.", "The lowest plasmon is taken as the first energy at which ε₁ rises through zero with an ε₂ under 2, or under 5 if that zero is sharp. The strongest peak of energy loss can lie far higher. Over 8 eV ε₁ often grazes zero, so the plasmon can be many eV wide, and another zero could have counted. Its energy hasn't been tested against measurement."], "structure": {"cell": {"a": 5.833, "b": 23.193, "c": 5.749}, "sites": [["Ba", "8c", 0, 0.1126, 0], ["Rh", "8b", 0.25, 0.25, 0.2487], ["As", "8c", 0, 0.1919, 0.4987], ["As", "8d", 0.211, 0, 0.2782]], "relaxed_in": "r²SCAN", "starting_structure": "a calculated one from the Alexandria database"}, "values": {"unscreened_plasma_energy_of_free_electrons_eV": 2.99, "least_unscreened_plasma_energy_over_polarisations_eV": 1.08, "polarisation_of_plasmon_and_onset": "along c", "lowest_plasmon_eV": 11.38, "interband_onset_eV": null, "reflectance_percent": {"450 nm": 38, "550 nm": 41, "633 nm": 40, "650 nm": 40}, "permittivity_at_633_nm": {"ε1": 6.3, "ε2": 10}, "dip_in_reflectance": {"wavelength_nm": 430, "reflectance_percent": 36}, "interband_ε2": {"0.5 eV": 24, "0.75 eV": 17, "1 eV": 20, "1.25 eV": 18, "1.5 eV": 11, "2 eV": 11, "3 eV": 13, "5 eV": 7.2}, "colour_CIELAB": {"L*": 70, "a*": -2, "b*": 3, "C*": 4}, "sunlight_absorbed_by_an_opaque_piece_percent": 56, "daylight_through_a_10_nm_film_percent": 39, "width_of_hyperbolic_range_eV": 0.17, "absorption_of_a_small_sphere_in_water_um2_per_um3": {"400 to 700 nm": 14, "700 to 1350 nm": 6.2}, "mean_interband_ε2_from_800_to_2500_nm": 18}, "ground_state": {"method": "r²SCAN", "program": "dft", "energy_above_hull_meV_per_atom": 62, "magnetic_order": "none"}, "notes_on_the_results": {"notes": ["The free electrons' plasma energy is 2.99 eV (3.4 along a, 1.1 along b and 3.7 along c). The plasmon is given for light polarised along c, where the crystal conducts best. That polarisation's ε₁ first rises through zero at 2.81 eV, but with an ε₂ of 7.8 that is too damped to count as a plasmon. The lowest zero that is sharp, or has little loss, is the plasmon at 11.38 eV.", "Up to 8 eV, the mean ε₂ of the transitions between bands has a local peak of 15 at 3.2 eV. For light polarised along c, the ε₂ of the transitions between bands is already over 1 at 0.3 eV, the lowest energy that is looked at, so no onset is given. A clear window, in which it stays under 1 just above the plasmon, is looked for only where the plasmon lies under 5 eV.", "At 633 nm, by axis, ε is 12 + 11i along a, 8.5 + 6.2i along b and −1.5 + 14i along c. Depending on the polarisation, it reflects 39% along a, 30% along b and 50% along c, a contrast of 19 points by the unrounded values.", "Between 0.5 and 5 eV, a small sphere of it in water absorbs with its most prominent peak at 2.79 eV, where its cross-section for each volume is 18 μm² per μm³ and ε is −0.23 + 7.9i for the polarisation that absorbs most. By 5 eV that cross-section has risen further, to 67. The sphere's plasmon needs ε₁ near −3.5 and a small ε₂.", "From 0.43 eV to 0.60 eV the crystal is hyperbolic: ε₁ is negative for one polarisation and positive for another, and in both larger in size than ε₂. The loss matters least at 0.46 eV, where ε is −35 + 25i along a, 5.6 + 3.7i along b and −21 + 68i along c. Its lower end is set by the positive ε₁, and just beyond it ε is 3.8 + 4.4i along b. Its upper end is set by the negative ε₁, and just beyond it ε is −15 + 16i along a.", "The remaining notes are on the crystal's structure and ground state.", "Another structure of this formula, one from Alexandria in space group Cmcm, lies 12 meV per atom below the crystal."]}, "run_times": {"this_property": ["r²SCAN single point with independent-particle optics (8 atoms, 351 k-points, 133 bands, k·p interpolation between the k-points): 1.7 min on 4 vCPUs (AMD EPYC)."]}}